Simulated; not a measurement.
{"material": "amorphous Si₈₃La₁₇ oxide", "nominal_atomic_percent": {"La": 5.83, "O": 65.69, "Si": 28.47}, "how_its_cells_were_made": "The learned potential PET-MAD-S 1.6 cooled 6 melts of about 102 atoms (starting temperature 3900 to 4300 K) at 85 to 96 K/ps, with its pressure corrected to DFT's, to 45% of their starting temperature, and then to 300 K in a few ps. VASP, in r²SCAN+rVV10 without spin, then relaxed each glass's atoms and volume at 0 K. Springs kept the hot anions from pairing. So fast a quench leaves more disorder than a real glass has, and the composition may really crystallise or unmix.", "cell": "Number 5 of 6. One cell's values scatter about the glass's.", "atoms_in_the_cell": {"La": 6, "O": 67, "Si": 29}, "structure": {"method": "A learned potential's quench, last relaxed in r²SCAN+rVV10 by our DFT code.", "cubic_cell_side_angstrom": 11.585, "positions_angstrom": {"La": [[1.29, 10.55, 6.72], [6.6, 10.24, 9.99], [3.68, 8.17, 8.49], [6.71, 9.25, 6.24], [9.52, 1.43, 1.2], [10.21, 9.27, 4.38]], "O": [[5.55, 0.48, 9.1], [1.21, 8.83, 8.5], [5.4, 10.63, 0.73], [3.54, 8.84, 1.39], [10.45, 4.98, 1.92], [5.25, 7.42, 6.7], [2.92, 4.24, 10.91], [5.82, 0.17, 6.47], [7.98, 2.59, 2.26], [0.67, 3.58, 6.02], [0.54, 8.46, 5.41], [11.53, 6.05, 11.28], [2.89, 8.71, 6.32], [0.14, 11.17, 4.55], [3.03, 2.88, 7.17], [5.67, 1.6, 1.49], [5.42, 2.65, 5.91], [1.81, 1.32, 5.38], [1.16, 10.94, 9.9], [1.7, 0.78, 2.81], [0.77, 1.62, 7.75], [6.54, 5.54, 5.26], [4.6, 5.84, 0.7], [4.05, 9.56, 10.44], [0.33, 0.25, 0.67], [0.59, 8.59, 11.04], [4.6, 4.91, 6.97], [8.14, 9.68, 8.1], [7.42, 1.37, 4.71], [5.95, 6.63, 2.92], [7.61, 2.06, 7.2], [1.46, 7.25, 1.52], [1.98, 1.81, 10.79], [3.26, 11.56, 7.5], [4.79, 5.83, 9.72], [2.53, 6.76, 10.73], [8.29, 5.6, 3.26], [2.25, 6.27, 5.28], [5.58, 4.06, 2.44], [7.97, 2.81, 9.7], [7.71, 7.82, 4.63], [10.4, 9.86, 9.54], [2.84, 11.22, 0.69], [11.12, 1.44, 10.1], [1.25, 4.47, 3.6], [3.44, 3.91, 4.84], [10.48, 10.57, 7.01], [7.54, 5.53, 10.32], [10.4, 7.24, 3.35], [10.4, 4.74, 4.49], [9.55, 4.1, 11.27], [9.32, 0.13, 3.01], [6.33, 7.88, 9.65], [8.22, 10.5, 4.99], [3.5, 5.67, 2.97], [6.86, 3.63, 0.23], [1.18, 9.79, 2.16], [11.4, 2.27, 3.89], [0.47, 3.62, 0.37], [8.91, 0.41, 8.84], [6.74, 11.2, 2.9], [7.69, 0.16, 0.42], [5.19, 9.84, 7.96], [9.99, 2.74, 8.13], [2.61, 8.28, 3.74], [0.72, 3.66, 9.38], [6.81, 5.79, 7.95]], "Si": [[3.93, 10.04, 0.35], [0.84, 0.67, 10.74], [9.52, 10.51, 8.27], [6.41, 6.31, 9.44], [2.21, 8.5, 2.23], [11.4, 2.42, 8.8], [8.58, 1.96, 8.46], [1.62, 2.39, 6.59], [1.12, 7.15, 11.53], [6.58, 1.55, 6.07], [6.54, 2.98, 1.68], [2.61, 5.13, 4.18], [6.4, 0.15, 1.41], [7.15, 6.45, 4.03], [0.09, 3.78, 4.5], [0.39, 9.48, 9.7], [4.95, 5.54, 2.27], [5.83, 5.93, 6.66], [1.58, 3.38, 10.76], [9.9, 5.74, 3.27], [0.78, 0.96, 4.14], [4.8, 11.44, 7.82], [3.74, 5.64, 10.95], [7.97, 0.06, 3.9], [10.87, 4.75, 0.42], [7.98, 4.05, 10.74], [1.55, 11.28, 1.65], [4.17, 3.57, 6.23], [2.04, 7.9, 5.23]]}}, "density": {"method": "The volume that VASP's r²SCAN+rVV10 gave after the learned potential's quench.", "known_error": "It was 4% from the measured density (root mean square) in 45 oxide glasses and dense films.", "g_per_cm3": 2.9}, "thermal_conductivity": {"method": "Calculated by the harmonic theory of Allen and Feldman, in r²SCAN+rVV10 without spin, by our plane-wave PAW DFT code. That relaxed the cell's atoms again at its volume, to 0.003 eV/Å, and found its force constants by perturbation theory, at 500 eV and Γ. They were interpolated to 4×4×4 wavevectors, with the long-ranged forces of the Born charges. A mode's diffusivity sums its couplings to the others by the heat flux, and we gave that sum's delta function a Gaussian's standard deviation of 1.4 meV, which is four spacings of the lower half of the modes. The modes have Bose–Einstein statistics, and the structure is frozen at every temperature. Anharmonicity, the long free paths of sound waves, any electrons' heat and a film's interfaces are left out.", "known_error": "It usually reads low, and it failed its check on films. For about 55 bulk oxide glasses at room temperature, it gave a median 0.8 of the measured value, and 0.65 to 1.1 for eight in ten. About a quarter of those were measured as diffusivities, which we multiplied by our own heat capacities. For 19 oxide and nitride films the median was 0.8 too, but that range was 0.5 to 1.6, and it predicted the changes between one laboratory's films no better than assuming none. In–Zn and In–Ga–Zn oxides read 0.45 to 0.75, and no oxide of Hf or Zr could be checked. Other temperatures are nearly unchecked, and the cold values can be much lower still, as Si₃N₄'s was at 100 K.", "cautions": ["Some of these results are doubtful; see the notes after them."], "at_300_k_w_per_m_k": 0.72, "along_x_y_and_z_at_300_k_w_per_m_k": [0.76, 0.693, 0.706], "by_temperature_w_per_m_k": {"100 K": 0.372, "150 K": 0.505, "200 K": 0.598, "250 K": 0.667, "300 K": 0.72, "400 K": 0.793, "500 K": 0.839, "600 K": 0.869}, "notes_on_the_results": {"cautions": ["In this cell, some interpolated modes away from Γ are imaginary, and are left out."]}}, "dielectric_response": {"method": "Perturbation theory in r²SCAN+rVV10 by our DFT code, on a shifted 2×2×2 mesh, with the ions' part from the harmonic modes at Γ. One soft mode can dominate that part in a cell.", "known_error": "These weren't themselves checked against measurements. In 356 oxide cells both constants were a median 2% above those of a method in VASP, whose static constant erred by about 25% against measured oxides. That one was 1.6 to 1.8 times too high for five of nine films with much La or Zr, and only 0.4 to 0.6 of the four highest measured constants, those of Nb₂O₅, SrTa₂O₆, LaLuO₃ and a bismuth borate.", "electronic_dielectric_constant": 2.42, "static_dielectric_constant": 5.98, "mean_born_charges_e": {"La": 3.73, "O": -1.73, "Si": 3.23}}, "run_times": ["r²SCAN+rVV10 relaxation, perturbation theory with a field and Allen–Feldman sums in our DFT code (102 atoms): 659 s on 16 vCPUs (AMD EPYC)."]}